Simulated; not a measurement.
{"fragment": "AlH3(N(CH3)3)", "formula": "AlC3H12N", "covered_by": "CH2CHCH2*, 3 in the cell, or 3.3 a nm²", "face": "CoAl(110)", "about": "Part of a network of reactions for the thermal atomic layer deposition of CoAl on itself. The slab was cut from the crystal at rev-vdW-DF2's lattice (a = 2.839 Å), and is 6.2 Å thick, with its lowest 50% of atoms held and Al and Co outermost. It's the face that NiAl and RhAl have lowest in rev-vdW-DF2, and its surface energy is 5% above that of CoAl's own lowest, (210), at the middle of the film's range of chemical potentials. In rev-vdW-DF2's tests of this slab with Cl, CO and an adatom, a finer k-mesh than the energies' moved an energy of adsorption by up to 0.02 eV (0.8%), a wider cell (where the site was the same) by 0.006 eV (0.3%), and more held layers by 0.04 eV (1.9%), where the percentages are of those energies' mean size. The clean slab has no moment in rev-vdW-DF2, but r²SCAN+rVV10 has a magnetic state that is 41 meV an atom lower, which isn't used.", "method": "Plane-wave PAW DFT in our DFT code. rev-vdW-DF2 made the structures and vibrations, from starts that learned potentials proposed, and r²SCAN+rVV10, optB88-vdW and RPBE are single points on those structures. optB88-vdW is close kin to rev-vdW-DF2, so their agreement shows little. RPBE has no dispersion, so it binds large fragments too weakly, to the slab and to each other. A star marks what is adsorbed. Energies are electronic, with no zero-point energy unless they say so. PET-MAD ran with D3 dispersion. The slab is Al32Co32, with its lowest 32 atoms held, in a cell of 0.91 nm² by 25 Å, with a dipole correction. Its k-mesh is 2×2 shifted for structures and 3×3 shifted for energies, which are extrapolated from a Gaussian smearing of 0.2 eV. Each energy had a search for lower electronic states. rev-vdW-DF2's also tested for a magnet, and the other methods have spin only where it found one. In a bond or a structure the slab's atoms are marked (s) and the layer's (l), and z is from the slab's highest atom under the layer alone. Atoms count as bonded within 1.22 times the sum of their covalent radii plus 0.1 Å, and hollows of different stacking aren't told apart. Wavenumbers are with the slab held still, so by the reduced mass the stretch of a bond to one of its atoms is too low, by up to about half where that atom is much the lighter. The layer is held still too, so the stretch of a heavy atom's bond to one of its light atoms can be several times too low. The layer's copies are spectators, and whatever the equation names is added to them. Every structure has that same count, which stay whole on the slab but are arranged anew, and its energy is taken against the layer alone, as its own search arranged it, which needn't be the lowest way. What is added can squeeze the spectators into the rest of a small cell, which can cost more than on a wide face at this coverage. Only a metal atom that is added, bare or in a complex, may bond to spectators, and not if one of its ligands is their like. Any other bond to one counts as another species, and so as another step. Whether such a layer would form, or last at a process's temperature, isn't tested here.", "the_layer_alone_in_rev-vdW-DF2": {"copies_by_their_bonds": {"C to 1 Co (×3)": 2, "C to 1 Al and 1 Co; C to 1 Co (×2)": 1}}, "known_errors": ["Against 9 binding energies of H, O and small molecules on Ru, Rh and Ir, derived from measurements, the mean absolute error was 0.33 eV (29% of the mean size) in rev-vdW-DF2, 0.49 (43%) in r²SCAN+rVV10, 0.33 (29%) in optB88-vdW and 0.29 (25%) in RPBE. In rev-vdW-DF2, all of them were too strong. RPBE's error is mostly that of NH₃ and two alkanes, which it binds too weakly or not at all. In rev-vdW-DF2, 7 differences between them of over 0.2 eV (0.61 on average) were 25% off, and 100% had the right sign. So rev-vdW-DF2 missed our pass mark (0.2 eV and 25%, with differences under 50% off and 85% right in sign). Trends between faces are barely tested. No measured case had a halogen, a precursor or a large ligand, or was on Mo or a compound.", "In all 26 whole reactions that were checked against tabulated enthalpies (of metal halides, carbonyls and RuO₄), all four methods put the way from the gaseous precursor to the film too far uphill, by a mean 1.6 to 1.9 eV a molecule (47% to 57% of the mean size). Their spread doesn't show this error, and how it's shared among the steps is unknown.", "That check is of clean faces. Among spectators only two values were checked, water's binding among O on Ru and CO's barrier to burning among O on Rh (with 0.44 of a layer, against the measured 0.5), and the mean absolute error was 0.18 eV (20% of the mean size) in rev-vdW-DF2, 0.33 (37%) in r²SCAN+rVV10, 0.18 (21%) in optB88-vdW and 0.27 (30%) in RPBE. These are too few for a pass.", "A lower arrangement may exist. A fragment that is no step's reactant has seldom had such a start.", "Of 161 random states and tops on covered faces, a search twice as long from another seed found one lower by over 0.1 eV for 29 (18%), by 1.12 eV at most, and only a higher one for 25. It found one for 1 of the 2 that had none.", "In 14 random cases with no spin in the narrower cells, VASP's r²SCAN+rVV10 gave the saddles' heights over their two ends within 0.008 eV of this program's on average (1.0% of their mean size), and 0.04 eV at worst."], "search": "The learned potential PET-MAD relaxed 56 starts, and then 32 changes to the lowest. The starts brought the free molecule down onto the layer or into a hole in it, or took its poses from the clean face, so a lower form may lie behind a barrier. Another learned potential relaxed the lowest again. DFT relaxed 5 of the proposed structures.", "reaction": "AlH3(N(CH3)3)(g) → AlH3(N(CH3)3)*", "its_energy_eV": {"covered": {"rev-vdW-DF2": -2.75, "r²SCAN+rVV10": -3.32, "optB88-vdW": -2.66, "RPBE": -1.32, "range": "2.00 eV, 80% of their mean size (0.66 eV without RPBE)", "signs": "agree"}, "clean": {"rev-vdW-DF2": -3.44, "r²SCAN+rVV10": -3.92, "optB88-vdW": -3.29, "RPBE": -2.48}}, "rise_from_the_clean_face_eV": {"rev-vdW-DF2": 0.69, "r²SCAN+rVV10": 0.6, "optB88-vdW": 0.63, "RPBE": 1.16, "range": "0.56 eV, 73% of their mean size (0.09 eV without RPBE)", "signs": "agree"}, "entrance": "PET-MAD pressed the molecule through the layer onto the slab and lifted it off in several ways, and DFT relaxed only the highest point of the lowest one or two, with the height of its centre held and springs that keep its bonds from stretching far, which can raise it. A point whose layer then moved by over 0.8 Å is passed over, so the easiest way in may be lower. It lay 3.1 Å from the slab, and at -0.54 eV against the free molecule in rev-vdW-DF2. So no clear barrier over the gas was seen, but the potential may hide one further in. The layer moved by up to 0.4 Å in that relaxation, so a point further in may lie higher.", "in_rev-vdW-DF2": {"bonded": "Al to 2 Al and 2 Co; H to 1 Co (×2)", "bonded_on_the_clean_face": "Al to 2 Al and 2 Co; H to 1 Co (×2)", "bonds_to_the_slab_Å": {"Al1–Co(s)": [2.37, 2.41], "Al1–Al(s)": [2.62, 3.15], "H15–Co(s)": [1.56], "H17–Co(s)": [1.58]}, "own_bonds_Å": {"Al1–N6": 2.1, "C2–N6": 1.48, "N6–C7": 1.49, "N6–C11": 1.48, "Al1–H15": 1.81, "Al1–H16": 1.63, "Al1–H17": 1.78}, "bader_charge_e": "not given, as its basins were doubtful", "work_function_eV": {"the_layer_alone": 4.0, "with_it": 2.47}, "wavenumbers_cm-1": "61 73 83 133 162 166 237 259 267 293 298 314 361 366 414 429 497 621 740 809 977 988 1033 1047 1080 1085 1123 1211 1225 1230 1382 1387 1421 1426 1434 1437 1449 1455 1465 1554 1647 1713 2920 2923 2929 3004 3007 3014 3037 3048 3067", "to_the_nearest_spectators_Å": ["H16–H(l) 1.95", "H17–H(l) 2.09", "Al1–H(l) 3.06"], "structure_Å": "Al1 0.00 0.00 1.83; C2 1.21 -1.66 4.09; H3 1.31 -1.84 5.17; H4 0.77 -2.54 3.62; H5 2.21 -1.48 3.66; N6 0.34 -0.49 3.84; C7 -1.00 -0.77 4.43; H8 -1.44 -1.65 3.92; H9 -0.89 -0.99 5.50; H10 -1.65 0.09 4.28; C11 0.91 0.71 4.49; H12 1.92 0.90 4.10; H13 0.27 1.58 4.27; H14 0.97 0.56 5.58; H15 -0.53 -1.69 1.48; H16 -1.17 1.02 2.34; H17 1.50 0.90 1.47; Al(s) -1.39 1.00 -0.16; Al(s) 2.02 -1.40 -0.13; Co(s) 1.16 0.91 -0.08; Co(s) -0.47 -1.37 -0.05; H(l) -3.11 0.97 2.34; H(l) 2.71 2.34 2.39; H(l) -0.47 3.00 2.19"}, "doubts": ["Some of these results are doubtful; see the notes after them."], "notes_on_the_results": {"doubts": ["On PET-MAD 21 of 112 starts of AlH3(N(CH3)3)* on the clean face broke up, so it may split as it lands. Its state is only the lowest that stayed whole."]}, "run_times": ["a search for a fragment's layers with the learned potential PET-MAD (128 atoms): 2,204 s on 16 vCPUs (AMD EPYC).", "anneals by molecular dynamics, and relaxations with a learned potential, and not DFT (88 atoms): 140 s on one shared H100.", "relaxations with a learned potential, and not DFT, 2 runs (88 to 105 atoms): 2 s each on one shared H100.", "rev-vdW-DF2 relaxation of a slab in our DFT code, 10 runs (88 to 105 atoms): 70 to 264 s each on 16 vCPUs (AMD EPYC, Intel Xeon).", "rev-vdW-DF2 single point on a slab in our DFT code, with a search for lower electronic states, 6 runs (88 to 105 atoms): 43 to 1,839 s each on 16 vCPUs (AMD EPYC, Intel Xeon).", "a search for a fragment's poses with the learned potential PET-MAD (81 atoms): 1,030 s on 16 vCPUs (AMD EPYC).", "a search for a fragment's poses among spectators with the learned potential PET-MAD (105 atoms): 1,000 s on 16 vCPUs (AMD EPYC).", "r²SCAN+rVV10 single point on a slab in our DFT code, with a search for lower electronic states, 4 runs (88 to 105 atoms): 83 to 218 s each on 16 vCPUs (AMD EPYC, Intel Xeon).", "optB88-vdW single point on a slab in our DFT code, with a search for lower electronic states, 4 runs (88 to 105 atoms): 36 to 76 s each on 16 vCPUs (AMD EPYC, Intel Xeon).", "RPBE single point on a slab in our DFT code, with a search for lower electronic states, 4 runs (88 to 105 atoms): 21 to 45 s each on 16 vCPUs (AMD EPYC, Intel Xeon).", "rev-vdW-DF2 force constants of an adsorbate by finite differences in our DFT code, 3 runs (105 atoms): 337 to 626 s each on 16 vCPUs (AMD EPYC, Intel Xeon).", "rev-vdW-DF2 relaxation with a molecule's height held in our DFT code, with the learned potential PET-MAD choosing the steps, 2 runs (105 atoms): 82 to 162 s each on 16 vCPUs (AMD EPYC)."]}